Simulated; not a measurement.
{"formula": "La3RhAg2", "space_group": "Cmmm", "property": "orbital make-up of the electronic states", "method": {"name": "r²SCAN, with Löwdin's projections of the states", "program": "our DFT code", "known_error": "In our tests on 61 crystals, our DFT code and VASP agreed within 0.05 eV on a centre and 1 point on a share nine times in ten, but another choice of orbitals often changes a share by 10 to 60% of itself, and typically moves a centre by 0.1 eV, or by 0.3 for an early metal's d and 0.7 for a metal's p."}, "notes": ["Our DFT code projects the states on free atoms' orbitals, made orthogonal by Löwdin's method, and our own script averages over energy, so counts and shares are approximate.", "A shell's centre is the mean energy of the middle 80% of its filled states, over all its element's atoms, and its marks are the means around their 10% and 90% points. Its count includes its share of the bonds, so a formally empty shell has one too.", "Energies are from the Fermi level, and states are counted down to −12 eV, or −17 for La 5d. A shell may have gaps between its marks, so its centre is a mean and needn't be a level. Weight in a distant band can pull a mark far out, and the centre too.", "Densities of states are of both spins, and are converged to about 5%, except beside narrow peaks and in dips. Those at the Fermi level are averaged over about 0.1 eV, so beside a steep edge they take in its tail.", "The rest of the states lies in shells that aren't named, such as most elements' outer s, or in no orbital, as between the atoms. Most metals' empty p shells aren't projected on, so their neighbours' counts and shares take in part of that weight.", "The d shell of La is wide enough to take in part of the neighbours' states, so its weight in the filled states and at the Fermi level can be too high.", "The f shell of La is empty in the free atom, so its count is mixed in from other states, and its weight in the filled states and at the Fermi level depends much on the projection."], "values": {"filled_shells": {"La 5d": {"electrons_per_atom": 2.2, "centre_eV": -1.93, "lower_mark_eV": -4.5, "upper_mark_eV": -0.2}, "La 4f": {"electrons_per_atom": 0.2, "centre_eV": -1.7, "lower_mark_eV": -4.3, "upper_mark_eV": -0.2}, "Rh 4d": {"electrons_per_atom": 8.3, "centre_eV": -2.35, "lower_mark_eV": -3.0, "upper_mark_eV": -1.6}, "Ag 4d": {"electrons_per_atom": 9.7, "centre_eV": -5.14, "lower_mark_eV": -5.4, "upper_mark_eV": -4.7}}, "states_at_the_fermi_level_per_eV_per_atom": 0.86, "mean_states_per_eV_per_atom_in_ranges_from_the_fermi_level": {"−1.5 to 0 eV": 0.5, "−0.3 to 0 eV": 0.84, "0 to 0.3 eV": 0.86, "0 to 1.5 eV": 1.07}, "shares_at_the_fermi_level_percent": {"La 5d": 61, "Rh 4d": 7, "La 4f": 7, "Ag 4d": 2, "the rest": 22}, "states_at_the_fermi_level_per_eV_per_atom_of_its_element": {"La 5d": 1.05, "La 4f": 0.12, "Rh 4d": 0.37, "Ag 4d": 0.063}}, "structure": {"cell": {"a": 5.226, "b": 15.637, "c": 7.589}, "sites": [["La", "4k", 0, 0, 0.2387], ["La", "8n", 0, 0.3205, 0.2249], ["Rh", "4i", 0, 0.1451, 0], ["Ag", "2b", 0.5, 0, 0], ["Ag", "2c", 0.5, 0, 0.5], ["Ag", "4j", 0, 0.1637, 0.5]], "relaxed_in": "r²SCAN", "starting_structure": "a calculated one from the Alexandria database"}, "ground_state": {"method": "r²SCAN", "program": "our DFT code", "energy_above_hull_meV_per_atom": 47, "magnetic_order": "none"}, "notes_on_the_results": {"notes": ["Within 1.5 eV of the Fermi level the density of states, per eV and atom and averaged over about 0.1 eV, is highest (1.65) at the upper end of that range. Within 1.5 eV of the Fermi level it is lowest (0.26) at −1.25 eV."]}, "run_times": {"this_property": ["Our DFT code, r²SCAN single point with density of states (12 atoms, 245 k-points, 1,521-point k-mesh for the density of states): 56 s on 16 vCPUs (AMD EPYC)."]}}